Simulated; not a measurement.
{"formula": "TlLu(CO3)2", "space_group": "C2/c", "property": "spin–orbit splittings at the band edges", "method": {"name": "r²SCAN with spin–orbit coupling", "program": "dft", "known_error": "In our tests on 11 semiconductors with no atom heavier than tellurium, r²SCAN's split-off energies were typically 5% under the measured ones (in Carrier and Wei, arXiv:cond-mat/0403409), while its gaps are usually too narrow, and its spin splittings have had only one test against measurement (Sakano et al., arXiv:1205.3005)."}, "notes": ["The bands, and so the gap, were made self-consistent with spin–orbit coupling, with no atom moved.", "The crystal has an inversion, which with time reversal keeps every level twofold, so no band's spins are split.", "r²SCAN puts lutetium's filled 4f level too high, so it may form the valence top here or mix into it, where a real crystal's doesn't.", "Coordinates of k are in the reciprocal axes of the conventional cell.", "The remaining notes are on the crystal's structure and ground state.", "The gap in r²SCAN is typically 20 to 30% too narrow, by our tests.", "With spin–orbit coupling a gap in r²SCAN is usually too narrow, so it needn't be nearer the real one than the gap without."], "values": {"r²SCAN_gap_without_the_coupling_eV": 4.76, "r²SCAN_gap_with_the_coupling_eV": 4.45, "valence_top_at": "near k = (0.47, 0.47, −0.01)", "conduction_bottom_at": "near k = (0, 1, 0.29)", "valence_spin_splitting_meV": 0, "valence_spin_splitting_coefficient_α_eV_Å": 0, "conduction_spin_splitting_meV": 0, "conduction_spin_splitting_coefficient_α_eV_Å": 0}, "structure": {"cell": {"a": 8.698, "b": 9.857, "c": 6.881, "beta": 108.09}, "sites": [["Tl", "4e", 0, 0.1018, 0.25], ["Lu", "4e", 0, 0.6622, 0.25], ["C", "8f", 0.2081, 0.3874, 0.2247], ["O", "8f", 0.094, 0.3302, 0.0827], ["O", "8f", 0.1594, 0.1769, 0.6918], ["O", "8f", 0.1907, 0.4925, 0.7845]], "relaxed_in": "r²SCAN", "starting_structure": "a guess, made by putting other elements into another crystal's structure, and relaxing or resizing it with learned potentials"}, "ground_state": {"method": "r²SCAN", "program": "dft", "energy_above_hull_meV_per_atom": 0, "magnetic_order": "none"}, "notes_on_the_results": {"notes": ["Without the coupling, neither edge is a threefold level that lies clear of the other bands, so no split-off energy is given."]}, "run_times": {"this_property": ["r²SCAN+SOC single point with band energies (20 atoms, 45 k-points, with a search for the band edges over many further k-points): 21 s on 16 vCPUs (AMD EPYC)."]}}